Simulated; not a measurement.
{"series": "one dangling bond's passivants (at H133, a dangling bond on Si, backed by three Si) in a stack of nitrided SiO₂ on Si(001), by the passivant", "what_changes": "the passivant", "about": "These values are gathered from the members' own records, and the series may have further members that aren't given here. A pair of members is compared in the methods that have both. The methods disagree on it if two put it in opposite orders, each by more than any stated margin, and it's otherwise too close to tell if one is within that margin. Signs are counted likewise. A percentage is null where the mean size is within the margin. Agreement between methods doesn't show that they're right.", "quantities": [{"quantity": "the energy that passivation takes up, in eV, with atoms exchanged with their elements and the Fermi level at mid-gap in Si", "methods_and_checks": ["Plane-wave PAW DFT, with waves that fade out about a cutoff of 510 eV and end at 561, the one k-point (¼, ¼, ¼) and 0.01 eV of Gaussian smearing. The meta-GGA r²SCAN and the screened hybrid HSE06 each relaxed all the atoms, at a fixed lattice. The learned potential PET-MAD proposed the forms. Each defect is in its lowest held charge, and a group such as OH is whole unless a note says otherwise. A layer's band edges are calculated apart, in the same functional on a k-mesh, and lined up by the potential at its inner atoms. They are the bulk material's, and lack a thin layer's confinement, though a monolayer's are those of the lone sheet. A crystal's have r²SCAN's shift from spin–orbit coupling, which nothing else has, and a glass's lie in the tails of its bands. Against 10 measured activation energies of H₂'s reaction with dangling bonds and of the H's loss, with zero-point terms, HSE06 was 0.35 eV off on average (16% of their size). That missed our marks, but beat predicting no change between like cases. The others' mean misses were: HISS 0.36 eV (17%), r²SCAN 0.39 eV (18%). At the Si and Ge of a channel, its barriers counted from H₂ in the gas were on average 0.33 eV too low (21%), and its energies to free an H atom 0.48 eV too high (18%). Some of the measured barriers count from H₂ dissolved in the oxide, which could move that first error by 0.1 eV (6%) either way. Those are all in Si, SiGe, SiC or SiO₂, and no other material's, passivant's or step's energy was checked. r²SCAN's anharmonic X–H stretches were on average 2.6% from 12 measured ones, some of them on free surfaces. That failed our check, as it did no better between like cases than predicting no change. Against 10 measured levels of dangling bonds at Si and SiC under SiO₂, HSE06 was 0.58 eV off on average (28% of the gap). That failed our check, as it did no better between like cases than predicting no change. On Si its +1/0 levels were on average 0.31 eV too low (28%), and its 0/−1 levels 0.13 eV too high (12%). On SiC those of a C adatom over a second-layer C, which may not be the measured centre, were 2.01 eV too high (62%). Against 46 measured levels of main-group defects in bulk crystals, placed in the middle of such stacks' channels, HSE06 gave a value for 43, and was 0.13 eV off on average (7% of the gap). That missed our marks, but beat predicting no change between like cases. Against 24 measured levels of transition metals placed likewise, HSE06 was 0.18 eV off on average (13% of the gap). That passed our check. Against 9 measured levels in insulators, which are less surely assigned, HSE06 gave a value for 7, and was 0.54 eV off on average (8% of the insulator's calculated gap), mostly too low. That missed our marks, but beat predicting no change between like cases. Against 36 measured valence offsets at insulators, HSE06 was 0.73 eV off on average (36% of their size), mostly too low. That missed our marks, but beat predicting no change between like cases. HSE06's isotropic hyperfine couplings were a median of 22% from 9 measured ones. That missed our marks, but beat predicting no change between like cases."], "members": [{"member": "B in place of the Si", "HSE06": 0.53, "HISS": 0.61, "r²SCAN": 0.53}, {"member": "Cl", "note": "The stack was built round an H atom at this site, so a larger passivant may have less room than one that was there as the insulator grew.", "HSE06": -2.48, "HISS": -2.6, "r²SCAN": -2.59}, {"member": "F", "note": "The stack was built round an H atom at this site, so a larger passivant may have less room than one that was there as the insulator grew.", "HSE06": -4.82, "HISS": -5.05, "r²SCAN": -4.87}, {"member": "H", "HSE06": -1.2, "HISS": -1.26, "r²SCAN": -1.14}, {"member": "N in place of the Si", "HSE06": -0.79, "HISS": -0.74, "r²SCAN": -0.87}, {"member": "NH₂", "note": "The stack was built round an H atom at this site, so a larger passivant may have less room than one that was there as the insulator grew.", "HSE06": -2.26, "HISS": -2.46, "r²SCAN": -2.25}, {"member": "O", "note": "The stack was built round an H atom at this site, so a larger passivant may have less room than one that was there as the insulator grew. In HSE06 the passivant isn't only a cap, as it also bonds to other atoms: in charge +1 and 0, Si113; in charge −1, Si174. Such a charge's energies aren't those of one bond. With the passivant: In HSE06's charge +1 and 0 every held start rebonded, so that the defect left the site at which it was made, or spread into the glass. A level to a charge that stayed includes that rearrangement, which needn't be undone when the carrier returns. With the passivant: In charge 0 the atoms ended in different forms in HSE06 and r²SCAN, so part of their difference is one of structure.", "HSE06": -3.0, "HISS": -3.26, "r²SCAN": -3.18}, {"member": "OH", "note": "The stack was built round an H atom at this site, so a larger passivant may have less room than one that was there as the insulator grew.", "HSE06": -4.26, "HISS": -4.49, "r²SCAN": -4.26}, {"member": "P in place of the Si", "HSE06": -1.49, "HISS": -1.51, "r²SCAN": -1.44}, {"member": "SH", "note": "The stack was built round an H atom at this site, so a larger passivant may have less room than one that was there as the insulator grew.", "HSE06": -1.56, "HISS": -1.71, "r²SCAN": -1.55}], "agreement": {"margin": 0.05, "all methods": {"on_each_member's_sign": {"agree": 10, "disagree": 0}, "on_each_pair's_order": {"agree": 45, "disagree": 0}}, "HISS against HSE06": {"on_each_member's_sign": {"agree": 10, "disagree": 0}, "on_each_pair's_order": {"agree": 45, "disagree": 0}, "mean_difference": -0.114, "mean_absolute_difference_as_percent_of_the_mean_size": 6.3, "mean_absolute_difference_in_changes_between_members_as_percent_of_their_mean_size": 7.7}, "r²SCAN against HSE06": {"on_each_member's_sign": {"agree": 10, "disagree": 0}, "on_each_pair's_order": {"agree": 45, "disagree": 0}, "mean_difference": -0.029, "mean_absolute_difference_as_percent_of_the_mean_size": 2.5, "mean_absolute_difference_in_changes_between_members_as_percent_of_their_mean_size": 4.6}}}, {"quantity": "the level 0/−1 with the passivant, in eV over the valence edge of Si", "methods_and_checks": ["Plane-wave PAW DFT, with waves that fade out about a cutoff of 510 eV and end at 561, the one k-point (¼, ¼, ¼) and 0.01 eV of Gaussian smearing. The meta-GGA r²SCAN and the screened hybrid HSE06 each relaxed all the atoms, at a fixed lattice. The learned potential PET-MAD proposed the forms. Each defect is in its lowest held charge, and a group such as OH is whole unless a note says otherwise. A layer's band edges are calculated apart, in the same functional on a k-mesh, and lined up by the potential at its inner atoms. They are the bulk material's, and lack a thin layer's confinement, though a monolayer's are those of the lone sheet. A crystal's have r²SCAN's shift from spin–orbit coupling, which nothing else has, and a glass's lie in the tails of its bands. Against 10 measured activation energies of H₂'s reaction with dangling bonds and of the H's loss, with zero-point terms, HSE06 was 0.35 eV off on average (16% of their size). That missed our marks, but beat predicting no change between like cases. The others' mean misses were: HISS 0.36 eV (17%), r²SCAN 0.39 eV (18%). At the Si and Ge of a channel, its barriers counted from H₂ in the gas were on average 0.33 eV too low (21%), and its energies to free an H atom 0.48 eV too high (18%). Some of the measured barriers count from H₂ dissolved in the oxide, which could move that first error by 0.1 eV (6%) either way. Those are all in Si, SiGe, SiC or SiO₂, and no other material's, passivant's or step's energy was checked. r²SCAN's anharmonic X–H stretches were on average 2.6% from 12 measured ones, some of them on free surfaces. That failed our check, as it did no better between like cases than predicting no change. Against 10 measured levels of dangling bonds at Si and SiC under SiO₂, HSE06 was 0.58 eV off on average (28% of the gap). That failed our check, as it did no better between like cases than predicting no change. On Si its +1/0 levels were on average 0.31 eV too low (28%), and its 0/−1 levels 0.13 eV too high (12%). On SiC those of a C adatom over a second-layer C, which may not be the measured centre, were 2.01 eV too high (62%). Against 46 measured levels of main-group defects in bulk crystals, placed in the middle of such stacks' channels, HSE06 gave a value for 43, and was 0.13 eV off on average (7% of the gap). That missed our marks, but beat predicting no change between like cases. Against 24 measured levels of transition metals placed likewise, HSE06 was 0.18 eV off on average (13% of the gap). That passed our check. Against 9 measured levels in insulators, which are less surely assigned, HSE06 gave a value for 7, and was 0.54 eV off on average (8% of the insulator's calculated gap), mostly too low. That missed our marks, but beat predicting no change between like cases. Against 36 measured valence offsets at insulators, HSE06 was 0.73 eV off on average (36% of their size), mostly too low. That missed our marks, but beat predicting no change between like cases. HSE06's isotropic hyperfine couplings were a median of 22% from 9 measured ones. That missed our marks, but beat predicting no change between like cases."], "members": [{"member": "B in place of the Si", "HSE06": 0.96, "HISS": 1.22, "TASK": 0.74, "r²SCAN": 0.63}, {"member": "O", "note": "The stack was built round an H atom at this site, so a larger passivant may have less room than one that was there as the insulator grew. In HSE06 the passivant isn't only a cap, as it also bonds to other atoms: in charge +1 and 0, Si113; in charge −1, Si174. Such a charge's energies aren't those of one bond. With the passivant: In HSE06's charge +1 and 0 every held start rebonded, so that the defect left the site at which it was made, or spread into the glass. A level to a charge that stayed includes that rearrangement, which needn't be undone when the carrier returns. With the passivant: In charge 0 the atoms ended in different forms in HSE06 and r²SCAN, so part of their difference is one of structure.", "HSE06": 0.57, "HISS": 0.81, "TASK": 0.04, "r²SCAN": -0.71}], "agreement": {"margin": 0.05, "HISS against HSE06": {"on_each_member's_sign": {"agree": 2, "disagree": 0}, "on_each_pair's_order": {"agree": 1, "disagree": 0}, "mean_difference": 0.25, "mean_absolute_difference_as_percent_of_the_mean_size": 32.7, "mean_absolute_difference_in_changes_between_members_as_percent_of_their_mean_size": 5.1}, "TASK against HSE06": {"on_each_member's_sign": {"agree": 1, "disagree": 0, "too_close_to_tell": 1}, "on_each_pair's_order": {"agree": 1, "disagree": 0}, "mean_difference": -0.375, "mean_absolute_difference_as_percent_of_the_mean_size": 49.0, "mean_absolute_difference_in_changes_between_members_as_percent_of_their_mean_size": 79.5}, "r²SCAN against HSE06": {"on_each_member's_sign": {"agree": 1, "disagree": 1}, "on_each_pair's_order": {"agree": 1, "disagree": 0}, "mean_difference": -0.805, "mean_absolute_difference_as_percent_of_the_mean_size": 105.2, "mean_absolute_difference_in_changes_between_members_as_percent_of_their_mean_size": 243.6}}}, {"quantity": "the binding energy against the free atoms or radicals, in eV, with the Fermi level at mid-gap in Si", "methods_and_checks": ["Plane-wave PAW DFT, with waves that fade out about a cutoff of 510 eV and end at 561, the one k-point (¼, ¼, ¼) and 0.01 eV of Gaussian smearing. The meta-GGA r²SCAN and the screened hybrid HSE06 each relaxed all the atoms, at a fixed lattice. The learned potential PET-MAD proposed the forms. Each defect is in its lowest held charge, and a group such as OH is whole unless a note says otherwise. A layer's band edges are calculated apart, in the same functional on a k-mesh, and lined up by the potential at its inner atoms. They are the bulk material's, and lack a thin layer's confinement, though a monolayer's are those of the lone sheet. A crystal's have r²SCAN's shift from spin–orbit coupling, which nothing else has, and a glass's lie in the tails of its bands. Against 10 measured activation energies of H₂'s reaction with dangling bonds and of the H's loss, with zero-point terms, HSE06 was 0.35 eV off on average (16% of their size). That missed our marks, but beat predicting no change between like cases. The others' mean misses were: HISS 0.36 eV (17%), r²SCAN 0.39 eV (18%). At the Si and Ge of a channel, its barriers counted from H₂ in the gas were on average 0.33 eV too low (21%), and its energies to free an H atom 0.48 eV too high (18%). Some of the measured barriers count from H₂ dissolved in the oxide, which could move that first error by 0.1 eV (6%) either way. Those are all in Si, SiGe, SiC or SiO₂, and no other material's, passivant's or step's energy was checked. r²SCAN's anharmonic X–H stretches were on average 2.6% from 12 measured ones, some of them on free surfaces. That failed our check, as it did no better between like cases than predicting no change. Against 10 measured levels of dangling bonds at Si and SiC under SiO₂, HSE06 was 0.58 eV off on average (28% of the gap). That failed our check, as it did no better between like cases than predicting no change. On Si its +1/0 levels were on average 0.31 eV too low (28%), and its 0/−1 levels 0.13 eV too high (12%). On SiC those of a C adatom over a second-layer C, which may not be the measured centre, were 2.01 eV too high (62%). Against 46 measured levels of main-group defects in bulk crystals, placed in the middle of such stacks' channels, HSE06 gave a value for 43, and was 0.13 eV off on average (7% of the gap). That missed our marks, but beat predicting no change between like cases. Against 24 measured levels of transition metals placed likewise, HSE06 was 0.18 eV off on average (13% of the gap). That passed our check. Against 9 measured levels in insulators, which are less surely assigned, HSE06 gave a value for 7, and was 0.54 eV off on average (8% of the insulator's calculated gap), mostly too low. That missed our marks, but beat predicting no change between like cases. Against 36 measured valence offsets at insulators, HSE06 was 0.73 eV off on average (36% of their size), mostly too low. That missed our marks, but beat predicting no change between like cases. HSE06's isotropic hyperfine couplings were a median of 22% from 9 measured ones. That missed our marks, but beat predicting no change between like cases."], "members": [{"member": "Cl", "note": "The stack was built round an H atom at this site, so a larger passivant may have less room than one that was there as the insulator grew.", "HSE06": 3.78, "HISS": 3.81, "r²SCAN": 3.88}, {"member": "F", "note": "The stack was built round an H atom at this site, so a larger passivant may have less room than one that was there as the insulator grew.", "HSE06": 5.6, "HISS": 5.7, "r²SCAN": 5.73}, {"member": "H", "HSE06": 3.47, "HISS": 3.52, "r²SCAN": 3.48}, {"member": "NH₂", "note": "The stack was built round an H atom at this site, so a larger passivant may have less room than one that was there as the insulator grew.", "HSE06": 3.74, "HISS": 3.81, "r²SCAN": 3.73}, {"member": "O", "note": "The stack was built round an H atom at this site, so a larger passivant may have less room than one that was there as the insulator grew. In HSE06 the passivant isn't only a cap, as it also bonds to other atoms: in charge +1 and 0, Si113; in charge −1, Si174. Such a charge's energies aren't those of one bond. With the passivant: In HSE06's charge +1 and 0 every held start rebonded, so that the defect left the site at which it was made, or spread into the glass. A level to a charge that stayed includes that rearrangement, which needn't be undone when the carrier returns. With the passivant: In charge 0 the atoms ended in different forms in HSE06 and r²SCAN, so part of their difference is one of structure.", "HSE06": 5.71, "HISS": 5.79, "r²SCAN": 6.01}, {"member": "OH", "note": "The stack was built round an H atom at this site, so a larger passivant may have less room than one that was there as the insulator grew.", "HSE06": 4.65, "HISS": 4.72, "r²SCAN": 4.71}, {"member": "SH", "note": "The stack was built round an H atom at this site, so a larger passivant may have less room than one that was there as the insulator grew.", "HSE06": 2.91, "HISS": 2.94, "r²SCAN": 2.99}], "agreement": {"margin": 0.05, "all methods": {"on_each_member's_sign": {"agree": 7, "disagree": 0}, "on_each_pair's_order": {"agree": 20, "disagree": 0, "too_close_to_tell": 1}}, "HISS against HSE06": {"on_each_member's_sign": {"agree": 7, "disagree": 0}, "on_each_pair's_order": {"agree": 20, "disagree": 0, "too_close_to_tell": 1}, "mean_difference": 0.0614, "mean_absolute_difference_as_percent_of_the_mean_size": 1.4, "mean_absolute_difference_in_changes_between_members_as_percent_of_their_mean_size": 2.4}, "r²SCAN against HSE06": {"on_each_member's_sign": {"agree": 7, "disagree": 0}, "on_each_pair's_order": {"agree": 20, "disagree": 0, "too_close_to_tell": 1}, "mean_difference": 0.0957, "mean_absolute_difference_as_percent_of_the_mean_size": 2.3, "mean_absolute_difference_in_changes_between_members_as_percent_of_their_mean_size": 8.9}}}]}